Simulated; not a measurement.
{"formula": "SiP2O7", "space_group": "Pa-3", "property": "the optical frequencies, with the atoms that move in each", "method": {"name": "lattice dynamics at Γ, starting from the crystal as relaxed in r²SCAN+rVV10", "program": "our DFT code", "run_in": "r²SCAN+rVV10", "as_run": ["Our DFT code calculated the vibrations at Γ from displacements in r²SCAN+rVV10, for the relaxed crystal."], "in_general": "The harmonic frequencies at the zone centre of the primitive cell are calculated in the ground state's own method and magnetic order, for a metal or an insulator. They leave out the longitudinal shift, anharmonicity and the rest of the zone, so they can't show that a crystal is stable. Against 15 or more crystals' measurements, r²SCAN's and HSE06's highest frequency was typically 2 or 3% off, more if soft. Our DFT code gives the force constants, or VASP the forces on displaced atoms, from which our own scripts take them. The scripts impose the crystal's symmetry and the acoustic sum rule, and find the modes.", "caveats": ["This is the small average cell, with straight P–O–P links. The real cubic crystal has a cell 27 times as large, in which most are bent."]}, "notes": ["Our DFT code calculated the vibrations at Γ from displacements in r²SCAN+rVV10, for the relaxed crystal."], "values": {"lowest_optical_vibration_at_Γ_in_cm⁻¹": 96, "highest_vibration_at_Γ_without_the_longitudinal_shift_in_cm⁻¹": 1364}, "structure": {"cell": {"a": 7.637}, "sites": [["Si", "4a", 0, 0, 0], ["P", "8c", 0.3799, 0.3799, 0.3799], ["O", "4b", 0.5, 0.5, 0.5], ["O", "24d", 0.0613, 0.6931, 0.3946]], "relaxed_in": "r²SCAN+rVV10", "starting_structure": "a calculated one from the Materials Project"}, "notes_on_the_results": {"notes": ["Optical vibrations at Γ in cm⁻¹, each with the element that has the largest share of its kinetic energy: 96 (×3, 99% O), 98 (×2, 83% O), 106 (77% O), 117 (×3, 84% O), 143 (×3, 91% O), 182 (67% O), 210 (×3, 72% O), 232 (×3, 94% O), 238 (×2, 85% O), 250 (91% O), 254 (×2, 65% O), 269 (×3, 80% O), 270 (×3, 89% O), 331 (×3, 60% O), 375 (×3, 83% O), 378 (×3, 50% O), 386 (×3, 92% O), 391 (97% O), 406 (×2, 92% O), 406 (×2, 63% O), 410 (×3, 89% O), 434 (×3, 86% O), 440 (×2, 90% O), 442 (×3, 80% O), 443 (50% O), 444 (×3, 56% O), 450 (×3, 67% O), 552 (×2, 58% O), 573 (×3, 69% O), 584 (×3, 51% O), 618 (53% Si), 639 (×3, 51% Si), 663 (×3, 43% Si), 677 (×2, 43% Si), 696 (×3, 40% Si), 702 (79% P), 722 (×3, 72% P), 1045 (82% O), 1047 (×3, 80% O), 1149 (×2, 64% O), 1153 (×3, 63% O), 1198 (×3, 88% O), 1203 (×3, 93% O), 1206 (×3, 67% O), 1210 (96% O), 1211 (×2, 65% O), 1226 (×3, 67% O), 1263 (91% O), 1364 (×3, 70% O). In a polar crystal these are the transverse frequencies.", "Each element's frequency in cm⁻¹, if one of its atoms moved in every primitive cell, all in step, with the other atoms held, as a root mean square over sites and directions: Si 543, P 770 and O 685. The root mean square of all the frequencies at Γ, with the three acoustic ones as zero, is 690 cm⁻¹."]}, "run_times": {"this_calculation": ["Our DFT code, r²SCAN+rVV10 finite-difference Γ-point phonons with their ground state (40 atoms, 3×3×3 k-mesh): 56 s on 16 vCPUs (AMD EPYC)."]}}